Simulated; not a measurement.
{"formula": "Y4Te2SeS4", "space_group": "C2/m", "property": "electronic permittivity and Born charges", "method": {"name": "HSE06 perturbation theory, with the ions held, on the structure from r²SCAN+rVV10", "program": "dft", "known_error": "In our tests of HSE06 on 19 crystals without moments, the electronic permittivity was typically 2% from the measured one, and at worst 35% too low."}, "notes": ["The indices and the reflectance, at normal incidence, hold well below the gap and above the vibrations, and the polarisability is by Clausius and Mossotti's relation. A single permittivity is a mean over directions, and the single index and the reflectance follow from the mean electronic permittivity. The principal indices are listed lowest first, and the birefringence is their spread.", "Tensors have x along a and y in the plane of a and b, and a Born tensor is that of the atom at its site's listed position, with a row for each direction of the field. An element's sites are numbered in the structure's order.", "The structure's stability wasn't tested in HSE06.", "The values leave out spin–orbit coupling.", "The remaining notes are on the crystal's structure and ground state.", "The gap in r²SCAN+rVV10 is typically 20 to 30% too narrow, by our tests."], "caution": "Some of these results are doubtful; see the notes after them.", "structure": {"cell": {"a": 6.665, "b": 13.548, "c": 6.665, "beta": 104.45}, "sites": [["Y", "8j", 0.2492, 0.3429, 0.7493], ["Te", "4i", 0.3673, 0, 0.6321], ["Se", "2a", 0, 0, 0], ["S", "4g", 0, 0.2868, 0], ["S", "4h", 0, 0.2128, 0.5]], "relaxed_in": "r²SCAN+rVV10", "starting_structure": "a calculated one, made by putting other elements into a structure from the Materials Project or the Crystallography Open Database and relaxing it with the learned potential PET-OMat"}, "values": {"electronic_permittivity": 6.63, "refractive_index": 2.57, "principal_refractive_indices": [2.512, 2.566, 2.642], "birefringence": 0.13, "reflectance_below_the_gap": 0.194, "electronic_polarisability_Å3_per_formula_unit": 45.4, "electronic_permittivity_tensor": [[6.83, 0, -0.19], [0, 6.31, 0], [-0.19, 0, 6.73]], "born_charges_e": [{"site": "Y", "mean": 3.77, "tensor": [[3.7, -0.2, 0.4], [-0.23, 3.7, -0.23], [0.41, -0.22, 3.91]]}, {"site": "Te", "mean": -0.93, "tensor": [[-0.42, 0, -0.98], [0, -1.45, 0], [-0.97, 0, -0.93]]}, {"site": "Se", "mean": -2.86, "tensor": [[-2.62, 0, -0.74], [0, -2.97, 0], [-0.74, 0, -2.99]]}, {"site": "S1", "mean": -2.59, "tensor": [[-2.75, 0, 0.21], [0, -2.19, 0], [0.29, 0, -2.83]]}, {"site": "S2", "mean": -2.59, "tensor": [[-2.92, 0, 0.33], [0, -2.28, 0], [0.24, 0, -2.57]]}]}, "ground_state": {"method": "r²SCAN+rVV10", "program": "dft", "energy_above_hull_meV_per_atom": 11, "magnetic_order": "none"}, "notes_on_the_results": {"notes": ["Those differ slightly, which adds to the error of any difference between the runs, and can by itself fail a check.", "The field's first k-mesh was too coarse, so HSE06's response is from a finer one."]}, "run_times": {"this_property": ["HSE06 single point (11 atoms, 20 k-points): 14 s on 16 vCPUs (AMD EPYC).", "HSE06 DFPT permittivity and Born charges with their ground state (11 atoms, 20 k-points): 15 min on 16 vCPUs (AMD EPYC).", "r²SCAN DFPT permittivity and Born charges with their ground state (11 atoms, 20 k-points): 53 s on 16 vCPUs (AMD EPYC).", "r²SCAN DFPT permittivity and Born charges with their ground state (11 atoms, 60 k-points, 6×6×6 k-mesh for the density and further k-points of its own for the field's response): 73 s on 16 vCPUs (AMD EPYC).", "HSE06 DFPT permittivity and Born charges with their ground state (11 atoms, 80 k-points, further k-points of its own for the field's response): 3.2 min on 32 vCPUs (AMD EPYC).", "Together these used 6.3 vCPU-hours."]}}